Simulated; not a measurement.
{"material": "Fm-3m DyH₂(111) on R-3m PtCoO₂(01-12)", "family": "joints between two conductors", "design": {"substrate": "PtCoO2", "film": "DyH2", "fit": 1}, "method": "One abrupt interface between two stoichiometric slabs in vacuum, at 0 K, with the film strained to the substrate. Indices are on the axes of each space group's standard setting. Each crystal was relaxed beforehand in r²SCAN+rVV10 in VASP. The learned potential PET-MAD ranked its faces and endings, and with D3 chose the arrangement, and but for magnetic metals and some other magnets set the film's thinning and inner displacements and each slab's far face, which DFT holds as they are. r²SCAN+rVV10 in our DFT code (PAW, 480 eV, dipole correction) relaxed up to 6 Å on each side of the interface, and the same atoms of each slab alone, for up to three pairs of endings. The values are those of the pair with the highest work of separation less the cost of its two cuts, which is the potential's less what the bare slabs gain in DFT.", "check_against_measurements": {"summary": "The works were compared with published values for 30 pairs. The 6 pairs of solid elements, whose values rest on estimated surface energies, were 0.27 J/m² off (root mean square), but the 24 of a metal on a carbide, nitride or boride, mostly measured as liquid drops and then raised by 28% (the median by which the solid metals' calculated surface energies exceed their liquids' measured surface tensions), were 1.3 J/m² too high on average, and their differences hardly beat predicting none (1.15 against 1.26 J/m²). The work functions of 41 faces, nearly all of elements, were 0.31 eV off, and 0.11 eV too low on average. Works between other compounds, and the distance, are unchecked. About a fifth of the library was added after this comparison: most of its magnets, ordered alloys and semimetals, every crystal of over 24 atoms, and those with Pr, Nd or a noble gas.", "properties": {"work of separation": {"bar": "missed, with an error in a change of 1.18 J/m², against a bar of 0.45 and 1.44 for predicting no change", "least_change_taken_as_resolved": "1.45 J/m²"}, "contact potential": {"bar": "missed, with an error in a change of 0.41 eV, against a bar of 0.30 and 0.82 for predicting no change", "least_change_taken_as_resolved": "0.45 eV"}}}, "warnings": ["The 4f electrons of Dy are held in the core, as for a trivalent atom, by pslibrary's PAW files with an added f projector that was set by agreement with VASP.", "Nothing tests how far the two crystals would react in time, or whether this interface could be grown. Other faces, endings or oxygen contents can give very different values."], "caution": "Some of these results are doubtful; see the notes after them.", "substrate": {"formula": "PtCoO2", "space_group": "R-3m", "lattice_lengths_A": [2.815, 2.815, 17.819], "face": "(01-12)", "cells_in_the_ending": 1, "outer_planes_before_relaxing": "O, PtCo at 0.5 Å, O at 1.1 Å, O at 2.4 Å", "on_the_relaxed_bare_face": "each element's outermost atom lies at a depth of 0.0 Å for O, 0.5 Å for Co and 0.6 Å for Pt", "bare_work_function_eV": 5.0}, "film": {"formula": "DyH2", "space_group": "Fm-3m", "lattice_lengths_A": [5.168, 5.168, 5.168], "face": "(111)", "cells_in_the_ending": 1, "outer_planes_before_relaxing": "H, Dy at 0.7 Å, H at 1.5 Å, H at 3.0 Å", "on_the_relaxed_bare_face": "each element's outermost atom lies at a depth of 0.0 Å for H and 0.9 Å for Dy", "note": "The lattice lengths are the unstrained crystal's, and the bare levels the strained film's.", "bare_work_function_eV": 2.97}, "fit": "6 cells of DyH₂(111) on 4 of PtCoO₂(01-12), with [1-21] along [01-1-1], in 69.3 Å² and 152 atoms; the film is strained by +2.7% and −2.7% in the plane and +0.1% along its normal", "values": {"work_of_separation_J_per_m2": 3.08, "shortest_distance_across_A": 1.63, "contact_potential_eV": -2.03}, "standard_errors": {}, "definitions": {"work_of_separation_J_per_m2": "The energy to part the interface into two relaxed slabs, with the film still strained.", "shortest_distance_across_A": "The shortest distance between an atom of the substrate and one of the film.", "contact_potential_eV": "The film's work function less the substrate's, on the bare faces that join."}, "search": ["the learned potential PET-MAD, with D3's dispersion, relaxed 32 placings, and has a work of separation of 3.12 J/m² for this one", "PtCoO₂ ends, before relaxing and in one cell of its face, in O, PtCo at 0.5 Å, O at 1.1 Å, O at 2.4 Å", "DyH₂ ends, before relaxing and in one cell of its face, in H, Dy at 0.7 Å, H at 1.5 Å, H at 3.0 Å", "the potential has no spin, and was given Y in place of Dy"], "other_endings": [], "bonding": "shortest distance across 1.63 Å (H–Co, the film's atom first); contacts within 1.17 times their covalent radii and 0.7 Å of both atoms' shortest: H–Co 2.9 per nm² at 1.63 Å, Dy–O 11.5 per nm² at 2.10–3.00 Å, Dy–Pt 7.2 per nm² at 2.79–3.25 Å, Dy–Co 2.9 per nm² at 2.84–2.85 Å", "structure": {"cell_A": [[0.0, 6.158, 0.0], [-11.261, 0.0, 0.0], [0.0, 0.0, 35.84]], "symbols": "O Co Pt O O Co Pt O O Co Pt O O Co Pt O O Co Pt O O Co Pt O O Co Pt O O Co Pt O O Co Pt O O Co Pt O O Co Pt O O Co Pt O O Co Pt O O Co Pt O O Co Pt O O Co Pt O O Co Pt O O Co Pt O O Co Pt O O Co Pt O H Dy H H Dy H H Dy H H Dy H H Dy H H Dy H H Dy H H Dy H H Dy H H Dy H H Dy H H Dy H H Dy H H Dy H H Dy H H Dy H H Dy H H Dy H H Dy H H Dy H H Dy H H Dy H H Dy H H Dy H", "substrate_atoms": 80, "positions_from_the_learned_potential_A": [[-7.04, 2.41, 6.82], [-8.44, 3.49, 7.33], [-7.04, 0.53, 7.38], [-7.04, 4.72, 7.79], [-8.45, 3.09, 9.14], [-7.04, 4.24, 9.64], [-8.45, 1.15, 9.68], [-8.45, 5.38, 10.18], [-7.04, 3.73, 11.47], [-8.45, 4.87, 11.99], [-7.04, 1.79, 11.99], [-7.04, 6.01, 12.54], [-8.44, 4.36, 13.82], [-7.04, 5.51, 14.38], [-8.43, 2.42, 14.33], [-8.43, 0.5, 14.91], [-7.04, 4.98, 16.29], [-8.47, 6.15, 16.8], [-7.04, 3.04, 16.79], [-7.03, 1.14, 17.44], [-4.22, 2.41, 6.82], [-5.63, 3.49, 7.33], [-4.22, 0.53, 7.38], [-4.22, 4.72, 7.79], [-5.63, 3.09, 9.14], [-4.22, 4.24, 9.64], [-5.63, 1.15, 9.68], [-5.63, 5.38, 10.18], [-4.22, 3.73, 11.47], [-5.63, 4.87, 11.99], [-4.22, 1.79, 11.99], [-4.23, 6.02, 12.51], [-5.64, 4.37, 13.82], [-4.23, 5.53, 14.33], [-5.65, 2.43, 14.33], [-5.65, 0.51, 14.9], [-4.19, 5.05, 16.19], [-5.6, 6.15, 16.78], [-4.21, 3.12, 16.66], [-4.18, 1.2, 17.17], [-1.41, 2.41, 6.82], [-2.81, 3.49, 7.33], [-1.41, 0.53, 7.38], [-1.41, 4.72, 7.79], [-2.81, 3.09, 9.14], [-1.41, 4.24, 9.64], [-2.82, 1.15, 9.68], [-2.81, 5.38, 10.18], [-1.41, 3.73, 11.47], [-2.82, 4.87, 11.99], [-1.41, 1.79, 11.99], [-1.41, 6.02, 12.5], [-2.82, 4.4, 13.81], [-1.41, 5.55, 14.31], [-2.82, 2.46, 14.28], [-2.82, 0.54, 14.77], [-1.41, 5.09, 16.19], [-2.8, 0.09, 16.65], [-1.41, 3.18, 16.7], [-1.41, 1.22, 17.06], [-9.85, 2.41, 6.82], [-11.26, 3.49, 7.33], [-9.85, 0.53, 7.38], [-9.85, 4.72, 7.79], [-11.26, 3.09, 9.14], [-9.85, 4.24, 9.64], [-0.0, 1.15, 9.68], [-11.26, 5.38, 10.18], [-9.85, 3.73, 11.47], [0.0, 4.87, 11.99], [-9.85, 1.79, 11.99], [-9.85, 6.02, 12.52], [-11.26, 4.39, 13.81], [-9.84, 5.53, 14.34], [-11.26, 2.46, 14.28], [-11.25, 0.53, 14.78], [-9.88, 5.04, 16.21], [-0.01, 0.08, 16.66], [-9.87, 3.1, 16.69], [-9.9, 1.19, 17.22], [-10.75, 0.69, 29.02], [-10.75, 4.77, 28.08], [-1.37, 5.76, 27.4], [-10.75, 4.75, 25.89], [-1.36, 5.74, 25.11], [-10.75, 0.58, 24.36], [-1.36, 5.72, 22.86], [-10.72, 0.54, 22.12], [-10.75, 4.61, 21.34], [-10.62, 0.4, 19.88], [-10.79, 4.53, 19.02], [-1.35, 5.58, 18.99], [-3.24, 0.69, 29.02], [-3.24, 4.77, 28.08], [-5.12, 5.76, 27.4], [-3.24, 4.75, 25.89], [-5.12, 5.74, 25.11], [-3.24, 0.58, 24.36], [-5.11, 5.72, 22.85], [-3.25, 0.53, 22.11], [-3.22, 4.6, 21.33], [-3.35, 0.39, 19.87], [-3.18, 4.51, 19.0], [-5.29, 5.65, 18.32], [-1.36, 3.77, 29.02], [-1.36, 1.69, 28.08], [-3.25, 2.68, 27.4], [-1.36, 1.67, 25.89], [-3.24, 2.66, 25.11], [-1.36, 3.66, 24.36], [-3.24, 2.63, 22.85], [-1.36, 3.64, 22.17], [-1.36, 1.52, 21.43], [-1.35, 3.64, 19.96], [-1.32, 1.51, 19.18], [-3.24, 2.48, 19.75], [-6.99, 0.69, 29.02], [-6.99, 4.77, 28.08], [-8.88, 5.76, 27.4], [-6.99, 4.75, 25.89], [-8.87, 5.74, 25.11], [-6.99, 0.58, 24.36], [-8.86, 5.72, 22.86], [-6.98, 0.56, 22.13], [-6.99, 4.64, 21.36], [-6.99, 0.45, 19.94], [-6.99, 4.6, 19.1], [-8.72, 5.65, 18.34], [-5.12, 3.77, 29.02], [-5.12, 1.69, 28.08], [-7.0, 2.68, 27.4], [-5.12, 1.67, 25.89], [-6.99, 2.66, 25.11], [-5.12, 3.66, 24.36], [-6.99, 2.65, 22.85], [-5.11, 3.64, 22.13], [-5.1, 1.55, 21.34], [-5.1, 3.75, 19.9], [-5.19, 1.62, 19.06], [-6.98, 2.61, 19.98], [-8.87, 3.77, 29.02], [-8.87, 1.69, 28.08], [-10.75, 2.68, 27.4], [-8.87, 1.67, 25.89], [-10.75, 2.66, 25.11], [-8.87, 3.66, 24.36], [-10.73, 2.63, 22.85], [-8.86, 3.64, 22.14], [-8.86, 1.55, 21.34], [-8.87, 3.75, 19.9], [-8.78, 1.63, 19.06], [-10.71, 2.5, 19.82]], "relaxed_positions_A": [[-7.04, 2.41, 6.82], [-8.44, 3.49, 7.33], [-7.04, 0.53, 7.38], [-7.04, 4.72, 7.79], [-8.45, 3.09, 9.14], [-7.04, 4.24, 9.64], [-8.45, 1.15, 9.68], [-8.45, 5.38, 10.18], [-7.04, 3.73, 11.47], [-8.45, 4.87, 11.99], [-7.04, 1.79, 11.99], [-7.04, 6.02, 12.54], [-8.44, 4.37, 13.82], [-7.04, 5.51, 14.38], [-8.42, 2.43, 14.34], [-8.42, 0.51, 14.92], [-7.03, 4.99, 16.27], [-8.47, 6.14, 16.79], [-7.03, 3.04, 16.81], [-7.03, 1.13, 17.48], [-4.22, 2.41, 6.82], [-5.63, 3.49, 7.33], [-4.22, 0.53, 7.38], [-4.22, 4.72, 7.79], [-5.63, 3.09, 9.14], [-4.22, 4.24, 9.64], [-5.63, 1.15, 9.68], [-5.63, 5.38, 10.18], [-4.22, 3.73, 11.47], [-5.63, 4.87, 11.99], [-4.22, 1.79, 11.99], [-4.23, 6.02, 12.51], [-5.63, 4.37, 13.82], [-4.22, 5.54, 14.35], [-5.65, 2.43, 14.33], [-5.65, 0.51, 14.91], [-4.19, 5.06, 16.19], [-5.59, 6.14, 16.79], [-4.22, 3.1, 16.64], [-4.2, 1.19, 17.22], [-1.41, 2.41, 6.82], [-2.81, 3.49, 7.33], [-1.41, 0.53, 7.38], [-1.41, 4.72, 7.79], [-2.81, 3.09, 9.14], [-1.41, 4.24, 9.64], [-2.82, 1.15, 9.68], [-2.81, 5.38, 10.18], [-1.41, 3.73, 11.47], [-2.82, 4.87, 11.99], [-1.41, 1.79, 11.99], [-1.41, 6.02, 12.5], [-2.82, 4.39, 13.81], [-1.4, 5.55, 14.33], [-2.82, 2.45, 14.28], [-2.82, 0.54, 14.78], [-1.4, 5.1, 16.19], [-2.8, 0.07, 16.74], [-1.4, 3.18, 16.69], [-1.4, 1.23, 17.11], [-9.85, 2.41, 6.82], [-11.26, 3.49, 7.33], [-9.85, 0.53, 7.38], [-9.85, 4.72, 7.79], [-11.26, 3.09, 9.14], [-9.85, 4.24, 9.64], [-0.0, 1.15, 9.68], [-11.26, 5.38, 10.18], [-9.85, 3.73, 11.47], [0.0, 4.87, 11.99], [-9.85, 1.79, 11.99], [-9.85, 6.02, 12.52], [-11.26, 4.39, 13.81], [-9.85, 5.54, 14.35], [-11.25, 2.45, 14.28], [-11.25, 0.54, 14.79], [-9.88, 5.05, 16.2], [-0.01, 0.07, 16.74], [-9.85, 3.09, 16.65], [-9.87, 1.18, 17.24], [-10.75, 0.68, 28.99], [-10.75, 4.76, 28.06], [-1.37, 5.75, 27.37], [-10.75, 4.74, 25.86], [-1.37, 5.73, 25.08], [-10.75, 0.57, 24.33], [-1.37, 5.72, 22.84], [-10.73, 0.51, 22.14], [-10.76, 4.59, 21.3], [-10.66, 0.39, 19.9], [-10.81, 4.53, 18.98], [-1.37, 5.59, 18.85], [-3.24, 0.68, 28.99], [-3.25, 4.76, 28.06], [-5.13, 5.75, 27.37], [-3.25, 4.74, 25.86], [-5.12, 5.73, 25.08], [-3.25, 0.57, 24.33], [-5.14, 5.72, 22.84], [-3.26, 0.51, 22.14], [-3.23, 4.59, 21.3], [-3.34, 0.39, 19.9], [-3.2, 4.53, 18.97], [-5.31, 5.65, 18.31], [-1.37, 3.76, 28.99], [-1.37, 1.68, 28.06], [-3.25, 2.67, 27.37], [-1.37, 1.66, 25.86], [-3.24, 2.65, 25.08], [-1.37, 3.65, 24.33], [-3.25, 2.62, 22.84], [-1.37, 3.64, 22.16], [-1.37, 1.52, 21.48], [-1.37, 3.64, 19.92], [-1.37, 1.48, 19.2], [-3.27, 2.49, 19.68], [-7.0, 0.68, 28.99], [-7.0, 4.76, 28.06], [-8.88, 5.75, 27.37], [-7.0, 4.74, 25.86], [-8.87, 5.73, 25.08], [-7.0, 0.57, 24.33], [-8.86, 5.72, 22.84], [-7.0, 0.53, 22.14], [-7.0, 4.63, 21.35], [-7.0, 0.44, 19.95], [-7.0, 4.59, 19.13], [-8.72, 5.64, 18.32], [-5.12, 3.76, 28.99], [-5.12, 1.68, 28.06], [-7.0, 2.67, 27.37], [-5.12, 1.66, 25.86], [-7.0, 2.65, 25.08], [-5.12, 3.65, 24.33], [-7.0, 2.64, 22.86], [-5.12, 3.64, 22.14], [-5.11, 1.54, 21.36], [-5.11, 3.77, 19.87], [-5.2, 1.61, 19.09], [-7.0, 2.63, 20.08], [-8.88, 3.76, 28.99], [-8.88, 1.68, 28.06], [-10.76, 2.67, 27.37], [-8.88, 1.66, 25.86], [-10.75, 2.65, 25.08], [-8.88, 3.65, 24.33], [-10.74, 2.62, 22.84], [-8.88, 3.64, 22.14], [-8.89, 1.54, 21.35], [-8.89, 3.77, 19.87], [-8.81, 1.61, 19.09], [-10.73, 2.5, 19.73]], "largest_force_eV_per_A": 0.079}, "notes_on_the_results": {"known_limit": "Where our DFT code holds a lanthanide's 4f shell in the core, it uses pslibrary's PAW files with an added f projector. That projector was set by agreement with VASP, so a repeat in VASP isn't wholly independent. ", "warnings": ["The joined cell has rearranged, moving an atom of H in DyH₂ by 1.7 Å, and another search could end elsewhere."]}, "run_times": ["structure search with the learned potential PET-MAD and D3 (152 atoms): 227 s on 16 vCPUs (Intel Xeon).", "r²SCAN+rVV10 relaxation of a slab in our DFT code, 3 runs (72 to 152 atoms): 86 to 944 s each on 16 vCPUs (Intel Xeon).", "r²SCAN+rVV10 single point of a slab in our DFT code, 3 runs (72 to 152 atoms): 104 to 394 s each on 16 vCPUs (Intel Xeon)."]}